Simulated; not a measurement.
{"formula": "Ti5TaRu6", "space_group": "Immm", "property": "orbital make-up of the electronic states", "method": {"name": "r²SCAN, with Löwdin's projections of the states", "program": "our DFT code", "known_error": "In our tests on 61 crystals, our DFT code and VASP agreed within 0.05 eV on a centre and 1 point on a share nine times in ten, but another choice of orbitals often changes a share by 10 to 60% of itself, and typically moves a centre by 0.1 eV, or by 0.3 for an early metal's d and 0.7 for a metal's p."}, "notes": ["Our DFT code projects the states on free atoms' orbitals, made orthogonal by Löwdin's method, and our own script averages over energy, so counts and shares are approximate.", "A shell's centre is the mean energy of the middle 80% of its filled states, over all its element's atoms, and its marks are the means around their 10% and 90% points. Its count includes its share of the bonds, so a formally empty shell has one too.", "Energies are from the Fermi level, and states are counted down to −12 eV, or −17 for Ti 3d and Ta 5d. A shell may have gaps between its marks, so its centre is a mean and needn't be a level. Weight in a distant band can pull a mark far out, and the centre too.", "Densities of states are of both spins, and are converged to about 5%, except beside narrow peaks and in dips. Those at the Fermi level are averaged over about 0.1 eV, so beside a steep edge they take in its tail.", "The rest of the states lies in shells that aren't named, such as most elements' outer s, or in no orbital, as between the atoms. Most metals' empty p shells aren't projected on, so their neighbours' counts and shares take in part of that weight.", "These states are calculated without spin–orbit coupling, which would split Ta 5d."], "structure": {"cell": {"a": 4.359, "b": 6.163, "c": 13.073}, "sites": [["Ti", "2a", 0, 0, 0], ["Ti", "4i", 0, 0, 0.3319], ["Ti", "4j", 0.5, 0, 0.1672], ["Ta", "2d", 0.5, 0, 0.5], ["Ru", "4h", 0, 0.2519, 0.5], ["Ru", "8l", 0, 0.2491, 0.1671]], "relaxed_in": "r²SCAN", "starting_structure": "a calculated one from the Alexandria database"}, "values": {"filled_shells": {"Ti 3d": {"electrons_per_atom": 2.7, "centre_eV": -2.97, "lower_mark_eV": -4.9, "upper_mark_eV": -1.0}, "Ta 5d": {"electrons_per_atom": 3.8, "centre_eV": -3.73, "lower_mark_eV": -5.3, "upper_mark_eV": -1.4}, "Ru 4d": {"electrons_per_atom": 7.4, "centre_eV": -3.36, "lower_mark_eV": -5.0, "upper_mark_eV": -1.8}}, "states_at_the_fermi_level_per_eV_per_atom": 0.24, "mean_states_per_eV_per_atom_in_ranges_from_the_fermi_level": {"−1.5 to 0 eV": 0.32, "−0.3 to 0 eV": 0.26, "0 to 0.3 eV": 0.29, "0 to 1.5 eV": 1.57}, "shares_at_the_fermi_level_percent": {"Ti 3d": 52, "Ru 4d": 25, "Ta 5d": 8, "the rest": 15}, "states_at_the_fermi_level_per_eV_per_atom_of_its_element": {"Ti 3d": 0.3, "Ta 5d": 0.25, "Ru 4d": 0.12}}, "ground_state": {"method": "r²SCAN", "program": "our DFT code", "energy_above_hull_meV_per_atom": 0, "magnetic_order": "none"}, "notes_on_the_results": {"notes": ["Within 1.5 eV of the Fermi level the density of states, per eV and atom and averaged over about 0.1 eV, is highest (2.46) at +0.75 eV. Within 1.5 eV of the Fermi level it is lowest (0.16) at −0.40 eV."]}, "run_times": {"this_property": ["Our DFT code, r²SCAN single point with density of states (12 atoms, 9×9×9 k-mesh, 16×16×16 k-mesh for the density of states): 65 s on 16 vCPUs (AMD EPYC)."]}}